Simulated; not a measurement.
{"material": "amorphous SiO₂/largely crystalline HfO₂ with an oxide layer of 50% Dy and 50% Lu", "family": "dipole layers between amorphous silica and largely crystalline hafnia", "design": {"dopant": "Lu", "codopant": "Dy", "share": 50}, "added_cations_1e14_per_cm2": {"Dy": 3.63, "Lu": 3.63}, "method": "Learned potentials made this structure. NEP89 quenched the two films, and PET-MAD relaxed them, and then, with every mass set to 25 u, melted the middle of the stack at 5000 K, held it at 3200 K for 4.5 ps, cooled it to 1400 K in 9 ps and then to 100 K, and relaxed it. r²SCAN in our DFT code at 500 eV (PAW, Γ point, dipole correction) then relaxed it for up to 12 steps, towards 0.12 eV/Å. Atoms tagged 0 stayed where the potentials put them, and those tagged 2 moved as one body. The undoped stacks' and crystalline oxides' values were calculated beforehand in our DFT code, with the same PAW files. A threshold shift is the vacuum step of a blank, which is the same stack with a layer of HfO₂, less this stack's. The learned potential is poor for open 4f shells, so it melted Y in place of Dy, and only the DFT relaxation tells the two apart. There Dy is trivalent, with its 4f electrons held in the core, so their levels are left out of the gap.", "check_against_measurements": "This method missed its check: for six elements, differences between mean shifts were 0.32 V off, where 0.25 was allowed and predicting no change gives 0.44. That supports a large change's direction, and not its size. The other quantities are unchecked. Measured with Dy alone, in other stacks: about −0.25 V from a 1 nm cap, of which an unknown share reached the interface (Van Elshocht et al., Journal of Vacuum Science and Technology B 27, 209, 2009). No measured shift was compared for Lu.", "limits": "There is no silicon channel, gate metal or fixed charge, and the layer was put at the interface by hand. The potentials have no explicit long-range electrostatics. PET-MAD's energies favour large dipoles more than r²SCAN's do, so it probably exaggerates differences between layers. The slab's free faces can set its gap. The melt's height is fixed by an assumed volume for each oxide, which the added thickness mostly repeats.", "note": "This is one small glass. Its step scatters from glass to glass by 0.6 to 1.2 V, depending on the layer, so only the mean of many is a prediction. A state's shares are as our DFT code divides it among the atoms, and another division would give other shares.", "caution": "Some of these results are doubtful; see the notes after them.", "zero_of_the_shifts": "The blank only adds HfO₂ to HfO₂, which should shift nothing, yet its vacuum step lies 0.26 ± 0.05 V from that of the stack with no layer, for an unknown cause. So the zero of these shifts is unsure by about that much, and those from the blank were mostly more negative than the measured ones.", "threshold_shift_of_all_cells_V": {"mean": -0.386, "standard_error": 0.072, "cells": 128, "mean_from_the_stack_with_no_layer": -0.121}, "r2SCAN": {"vacuum_step_hafnia_less_silica_eV": -1.375, "slab_gap_eV": 3.388, "highest_filled_state_shares": {"O": 0.87, "Si": 0.02, "Hf": 0.01, "Dy": 0.01, "Lu": 0.09}, "lowest_empty_state_shares": {"O": 0.43, "Si": 0.0, "Hf": 0.57, "Dy": 0.0, "Lu": 0.0}, "threshold_shift_V": -0.32, "largest_force_left_eV_per_angstrom": 0.232, "dopants": {"Dy": {"effective_coordination_number": 4.97, "oxygen_bond_angstrom": 2.266, "share_of_its_oxygens_on_Si": 0.53, "share_of_its_oxygens_on_Hf": 0.53}, "Lu": {"effective_coordination_number": 5.24, "oxygen_bond_angstrom": 2.199, "share_of_its_oxygens_on_Si": 0.53, "share_of_its_oxygens_on_Hf": 0.63}}, "Si_O_Si_bridges": 38, "oxygens_on_one_Si": 20, "O_O_bonds": 0}, "structure_from_the_learned_potentials": {"cell_angstrom": [10.5, 10.5, 29.0], "elements": "O O O O O Si Si O O O O O O O Si O O Si O O O Si Si Si Si O O Si O O O Si O Si O O O O O O O Si O O O Si O Si O O Si Si O O Si O Si O O Si Si O O O Si O Si O O Si O Si O O O O Hf Hf O Hf Hf O O O O O O O O Hf O O Hf Hf O Hf O Hf Hf O O O Hf O Hf Hf O Hf O Hf O O O O Hf O Hf Hf O Hf O Hf O Hf O O O O O O O O O O O O O O O Hf Hf Hf O O O O O O O Dy O O O Lu O Dy O Lu Lu Dy O Dy O Lu", "tags": "00010000110000011110000101110100111110010010011010111110110100111001111021121221221111122221212221111121122211212212122211121112221211222121211211111111111111111111", "positions_angstrom": [[8.595, 2.858, 5.244], [7.49, 2.323, 7.555], [4.572, 2.184, 7.839], [5.309, 6.725, 11.964], [8.938, 7.068, 8.496], [7.246, 3.088, 6.146], [4.482, 1.883, 6.25], [7.182, 4.684, 6.428], [7.629, 2.927, 16.606], [5.496, 0.028, 8.884], [0.291, 10.341, 7.909], [3.583, 8.041, 5.793], [9.866, 8.601, 6.203], [5.073, 6.066, 6.357], [10.054, 2.414, 5.847], [10.022, 4.614, 11.615], [9.659, 4.595, 18.132], [4.817, 1.503, 9.29], [3.538, 4.884, 9.802], [5.875, 2.416, 5.566], [7.478, 7.368, 6.394], [3.532, 6.531, 6.397], [8.811, 2.454, 8.477], [5.642, 8.105, 11.163], [6.568, 6.095, 6.931], [8.8, 3.715, 9.443], [3.495, 0.635, 9.969], [2.549, 4.28, 13.368], [2.935, 6.519, 7.917], [3.615, 7.296, 15.62], [10.207, 0.818, 5.509], [3.209, 9.513, 6.38], [1.816, 5.385, 12.425], [10.192, 8.795, 11.728], [0.982, 9.567, 12.335], [3.96, 3.89, 12.633], [8.984, 1.142, 9.397], [2.65, 5.409, 5.583], [6.499, 6.269, 8.552], [5.33, 2.509, 10.392], [4.184, 0.282, 6.005], [2.167, 3.931, 6.124], [1.075, 5.688, 9.777], [8.343, 9.506, 8.022], [10.048, 2.59, 7.457], [7.687, 6.779, 9.538], [1.357, 4.089, 17.127], [9.527, 10.202, 8.919], [7.758, 5.604, 10.681], [0.786, 3.398, 5.42], [10.318, 4.284, 16.563], [1.942, 9.23, 13.63], [8.909, 8.945, 12.671], [4.407, 8.465, 10.158], [0.667, 5.745, 11.355], [2.064, 4.099, 7.758], [4.081, 9.744, 9.242], [7.082, 3.912, 14.179], [1.741, 9.798, 5.785], [8.627, 4.226, 10.955], [8.673, 8.107, 7.227], [3.147, 9.31, 7.982], [9.933, 9.355, 10.219], [6.118, 1.499, 13.111], [7.322, 2.606, 13.333], [3.262, 2.797, 5.719], [2.335, 5.307, 8.829], [7.057, 8.036, 10.331], [2.78, 4.876, 14.873], [3.938, 5.722, 15.671], [7.755, 3.2, 11.828], [0.245, 10.005, 6.319], [3.938, 2.856, 23.689], [10.172, 9.746, 20.117], [5.266, 5.799, 14.666], [1.496, 2.855, 23.749], [6.843, 2.068, 18.166], [2.646, 4.605, 23.324], [9.146, 8.104, 21.735], [7.0, 8.826, 16.614], [0.057, 6.354, 22.225], [9.187, 9.86, 23.685], [7.965, 6.576, 19.768], [2.77, 5.825, 19.043], [1.093, 8.558, 14.812], [5.401, 8.31, 17.731], [0.082, 3.092, 20.139], [9.186, 2.859, 23.688], [6.745, 2.857, 23.742], [2.645, 1.104, 23.323], [6.426, 1.107, 21.924], [5.026, 6.445, 20.072], [7.892, 4.606, 23.316], [2.546, 7.436, 20.13], [1.496, 9.853, 23.748], [0.059, 2.856, 22.219], [9.148, 1.113, 21.731], [8.874, 1.195, 15.96], [9.765, 1.252, 19.66], [5.26, 9.795, 20.132], [6.794, 0.476, 16.665], [2.678, 0.124, 14.084], [2.645, 8.103, 23.325], [10.373, 8.239, 17.636], [8.3, 4.56, 19.633], [5.307, 6.357, 22.215], [6.422, 4.607, 21.925], [7.892, 8.106, 23.317], [2.845, 0.307, 17.006], [1.264, 4.437, 19.076], [3.898, 1.107, 21.737], [9.939, 5.513, 15.655], [6.746, 6.357, 23.741], [3.939, 9.859, 23.695], [6.122, 8.138, 19.493], [3.897, 8.111, 21.738], [9.438, 7.981, 19.404], [7.895, 1.107, 23.315], [1.174, 1.106, 21.933], [0.061, 9.854, 22.218], [0.289, 0.445, 16.103], [4.556, 4.549, 19.106], [8.529, 9.598, 15.39], [5.308, 2.856, 22.216], [3.986, 2.091, 15.012], [4.912, 1.733, 17.838], [2.856, 3.301, 19.238], [1.172, 4.607, 21.938], [1.498, 6.354, 23.756], [3.941, 6.357, 23.692], [8.416, 1.521, 13.953], [6.746, 9.857, 23.743], [2.393, 8.941, 19.06], [8.799, 0.95, 18.019], [9.143, 4.613, 21.732], [3.894, 4.611, 21.735], [9.187, 6.356, 23.696], [0.484, 6.521, 20.068], [1.174, 8.101, 21.936], [1.192, 9.947, 17.592], [5.307, 9.858, 22.219], [4.77, 7.693, 13.914], [1.113, 0.99, 18.842], [6.423, 8.108, 21.926], [8.036, 2.564, 19.795], [5.215, 2.877, 20.108], [10.15, 2.851, 15.845], [1.824, 2.841, 13.523], [3.106, 8.235, 13.085], [9.825, 7.664, 15.477], [5.753, 9.188, 14.959], [0.036, 7.196, 11.631], [4.548, 4.984, 17.01], [4.682, 0.492, 16.049], [6.629, 4.404, 18.506], [3.557, 1.19, 19.393], [5.758, 9.135, 12.396], [6.84, 4.926, 15.974], [1.833, 1.948, 15.496], [5.162, 4.627, 11.01], [7.627, 7.01, 16.081], [3.89, 1.659, 12.893], [7.805, 8.883, 18.612], [7.372, 10.076, 13.503]]}, "structure_after_r2SCAN": {"cell_angstrom": [10.5, 10.5, 29.0], "elements": "O O O O O Si Si O O O O O O O Si O O Si O O O Si Si Si Si O O Si O O O Si O Si O O O O O O O Si O O O Si O Si O O Si Si O O Si O Si O O Si Si O O O Si O Si O O Si O Si O O O O Hf Hf O Hf Hf O O O O O O O O Hf O O Hf Hf O Hf O Hf Hf O O O Hf O Hf Hf O Hf O Hf O O O O Hf O Hf Hf O Hf O Hf O Hf O O O O O O O O O O O O O O O Hf Hf Hf O O O O O O O Dy O O O Lu O Dy O Lu Lu Dy O Dy O Lu", "tags": "00010000110000011110000101110100111110010010011010111110110100111001111021121221221111122221212221111121122211212212122211121112221211222121211211111111111111111111", "positions_angstrom": [[8.595, 2.858, 5.244], [7.49, 2.323, 7.555], [4.572, 2.184, 7.839], [5.367, 6.87, 11.968], [8.938, 7.068, 8.496], [7.246, 3.088, 6.146], [4.482, 1.883, 6.25], [7.182, 4.684, 6.428], [7.848, 3.253, 16.405], [5.477, 0.077, 8.93], [0.291, 10.341, 7.909], [3.583, 8.041, 5.793], [9.866, 8.601, 6.203], [5.073, 6.066, 6.357], [10.054, 2.414, 5.847], [10.072, 4.563, 11.562], [9.748, 4.832, 18.043], [4.757, 1.534, 9.304], [3.54, 4.906, 9.79], [5.875, 2.416, 5.566], [7.478, 7.368, 6.394], [3.532, 6.531, 6.397], [8.811, 2.454, 8.477], [5.702, 8.224, 11.142], [6.568, 6.095, 6.931], [8.807, 3.784, 9.352], [3.432, 0.663, 9.949], [2.678, 4.582, 13.169], [2.935, 6.519, 7.917], [3.718, 7.485, 15.532], [10.207, 0.818, 5.509], [3.209, 9.513, 6.38], [1.855, 5.698, 12.299], [10.152, 8.716, 11.695], [1.022, 9.326, 12.247], [4.103, 4.212, 12.475], [8.991, 1.152, 9.403], [2.65, 5.409, 5.583], [6.499, 6.269, 8.552], [5.184, 2.551, 10.446], [4.184, 0.282, 6.005], [2.167, 3.931, 6.124], [1.036, 5.699, 9.695], [8.343, 9.506, 8.022], [10.048, 2.59, 7.457], [7.698, 6.81, 9.524], [1.412, 5.023, 16.961], [9.527, 10.202, 8.919], [7.796, 5.648, 10.669], [0.786, 3.398, 5.42], [10.386, 4.691, 16.468], [2.036, 9.521, 13.511], [9.006, 8.874, 12.813], [4.422, 8.517, 10.167], [0.633, 5.77, 11.262], [2.064, 4.099, 7.758], [4.059, 9.776, 9.248], [7.234, 4.176, 13.91], [1.741, 9.798, 5.785], [8.665, 4.26, 10.875], [8.673, 8.107, 7.227], [3.147, 9.31, 7.982], [9.85, 9.382, 10.251], [6.15, 1.684, 13.15], [7.377, 2.782, 13.198], [3.262, 2.797, 5.719], [2.335, 5.307, 8.829], [7.084, 8.09, 10.264], [2.908, 5.133, 14.674], [4.056, 5.902, 15.573], [7.724, 3.204, 11.625], [0.245, 10.005, 6.319], [4.165, 3.107, 23.418], [10.443, 9.985, 19.879], [5.441, 6.024, 14.657], [1.723, 3.106, 23.479], [7.02, 2.417, 18.006], [2.873, 4.856, 23.053], [9.373, 8.355, 21.464], [7.146, 9.226, 16.488], [0.284, 6.605, 21.954], [9.414, 10.111, 23.415], [8.183, 6.92, 19.495], [3.012, 6.101, 19.066], [1.334, 9.013, 14.901], [5.662, 8.415, 17.539], [0.418, 3.268, 19.882], [9.413, 3.11, 23.417], [6.972, 3.108, 23.472], [2.872, 1.355, 23.052], [6.652, 1.358, 21.654], [5.395, 6.624, 19.856], [8.119, 4.857, 23.046], [2.688, 7.822, 19.876], [1.723, 10.104, 23.477], [0.286, 3.107, 21.948], [9.375, 1.364, 21.461], [9.063, 1.552, 15.802], [10.132, 1.469, 19.332], [5.461, 10.012, 19.883], [7.009, 0.84, 16.475], [2.447, 0.584, 13.55], [2.872, 8.354, 23.054], [10.484, 8.469, 17.267], [8.35, 4.86, 19.471], [5.534, 6.608, 21.944], [6.648, 4.858, 21.655], [8.119, 8.357, 23.046], [3.108, 0.477, 16.389], [1.424, 4.815, 18.922], [4.125, 1.358, 21.467], [9.609, 5.744, 15.544], [6.972, 6.608, 23.47], [4.165, 10.11, 23.424], [6.392, 8.347, 19.296], [4.124, 8.362, 21.468], [9.668, 8.288, 19.085], [8.122, 1.358, 23.044], [1.401, 1.357, 21.663], [0.288, 10.105, 21.948], [0.414, 0.764, 15.836], [4.706, 4.801, 18.917], [8.697, 9.946, 15.24], [5.535, 3.107, 21.946], [4.0, 2.471, 14.63], [5.061, 2.062, 17.58], [2.984, 3.58, 18.942], [1.399, 4.858, 21.667], [1.725, 6.605, 23.485], [4.168, 6.608, 23.421], [8.545, 1.77, 13.771], [6.973, 10.108, 23.472], [2.569, 9.169, 18.619], [8.98, 1.286, 17.815], [9.37, 4.863, 21.462], [4.121, 4.862, 21.464], [9.414, 6.607, 23.426], [0.681, 6.831, 19.795], [1.4, 8.352, 21.666], [1.516, 10.007, 16.937], [5.534, 10.108, 21.949], [4.94, 7.942, 13.951], [1.378, 1.103, 18.388], [6.65, 8.359, 21.656], [8.263, 2.876, 19.594], [5.429, 3.098, 19.842], [10.458, 3.216, 15.804], [1.895, 3.177, 13.145], [3.342, 8.657, 13.136], [9.82, 7.984, 15.096], [5.856, 9.561, 14.843], [-0.196, 7.124, 11.466], [4.511, 5.163, 16.926], [4.974, 1.061, 15.696], [6.775, 4.668, 18.253], [3.671, 1.48, 19.103], [5.937, 9.317, 12.284], [7.264, 5.279, 15.681], [1.912, 2.152, 15.055], [5.28, 4.826, 10.865], [7.709, 7.496, 15.67], [3.932, 1.968, 12.521], [8.015, 9.244, 18.411], [7.493, 10.294, 13.411]]}, "notes_on_the_results": {"known_limit": "Where our DFT code holds a lanthanide's 4f shell in the core, it uses pslibrary's PAW files with an added f projector. That projector was set by agreement with VASP, so a repeat in VASP isn't wholly independent. "}, "run_times": ["melt and quench of 2 cells with the learned potential PET-MAD, 64 runs (164 atoms): 3,044 to 5,144 s each on 4 vCPUs (AMD EPYC).", "r²SCAN relaxation in our DFT code, 128 runs (164 atoms): 127 to 1,263 s each on 16 vCPUs (AMD EPYC, Intel Xeon).", "HSE06 single point in our DFT code, 4 runs (164 atoms): 567 to 900 s each on 16 vCPUs (AMD EPYC)."]}